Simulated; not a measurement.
{"formula": "Ba3CdPu2O9", "space_group": "P-3m1", "property": "magnetic ground state among collinear orders", "method": {"name": "r²SCAN", "program": "dft", "known_error": "On compounds of Ce, Yb and the actinides in our tests, it told rightly whether a magnet has a net moment or is an antiferromagnet in 29 of 41, and gave moments to 30 of 43 that have no magnetic order."}, "notes": ["The moments are spins alone, and a site's is that within a sphere whose radius is about 0.4 of its atom's shortest bond.", "A label such as O2 counts that element's sites, in the structure's order.", "The values with spin–orbit coupling rest on a further run, with no atom moved and the spins started along c. All the others leave it out. A small change in an actinide's spin doesn't show that the coupling matters little.", "A partly filled 5f shell has several states in r²SCAN, and a calculation can end in one that is up to 0.1 eV per atom above the lowest, with another gap and another ranking of the magnetic orders.", "The moments on plutonium are the spins alone, without the orbital moment, which opposes the spin and is usually as large or larger. The real moments on plutonium, and their order, may be quite different, or they may vanish.", "r²SCAN puts the filled 5f levels of plutonium too high and the empty ones too low, so the real gap may be much wider than r²SCAN's, as it was by 1.5 to 2 eV in our tests of three dioxides."], "caution": "Some of these results are doubtful; see the notes after them.", "structure": {"cell": {"a": 6.117, "c": 7.524}, "sites": [["Ba", "1a", 0, 0, 0], ["Ba", "2d", "1/3", "2/3", 0.3488], ["Cd", "1b", 0, 0, 0.5], ["Pu", "2d", "1/3", "2/3", 0.8317], ["O", "3e", 0.5, 0, 0], ["O", "6i", 0.1733, 0.8267, 0.6742]], "relaxed_in": "r²SCAN", "starting_structure": "a calculated one from the Alexandria database"}, "values": {"magnetic_order": "antiferromagnetic", "kind_of_order_is_decided_in_this_method": true, "net_moment_μB_per_formula_unit": 0.0, "site_moments_μB": {"Pu": [2.75, -2.75], "O2": [0.05, -0.05]}, "with_spin_orbit": {"sizes_of_spin_moments_μB": {"Pu": 2.56}}, "without_it_on_the_same_k_points": {"sizes_of_spin_moments_μB": {"Pu": 2.75}}, "list_of_orders": [{"order": "the ground state's order (spins opposed in all of the Pu–Pu pairs at 4.35 Å and 1/3 at 6.12 Å)", "energy_meV_per_magnetic_atom": -13.0}, {"order": "spins opposed in all of the Pu–Pu pairs at 4.35 Å and none at 6.12 Å", "energy_meV_per_magnetic_atom": -12.5}, {"order": "spins opposed in 2/3 of the Pu–Pu pairs at 4.35 Å and 5/9 at 6.12 Å", "energy_meV_per_magnetic_atom": -8.6}, {"order": "spins opposed in 2/3 of the Pu–Pu pairs at 4.35 Å and 2/3 at 6.12 Å", "energy_meV_per_magnetic_atom": -8.4}, {"order": "parallel spins", "energy_meV_per_magnetic_atom": 0}]}, "ground_state": {"method": "r²SCAN", "program": "dft", "energy_above_hull_meV_per_atom": 12}, "notes_on_the_results": {"notes": ["By their coarse meshes of k-points, the list's energies can be several meV off.", "Spins are opposed in all of the Pu–Pu pairs at 4.35 Å and in 1/3 at 6.12 Å. The spins form alternating (001) layers, 2.5 to 5.0 Å apart. The pairs that O bridges at over 140° are Pu–O–Pu at 4.35 Å (180°), all opposed.", "This is the lowest state found from nine collinear starts. The list's distances and energies, per Pu, are from rougher runs with fewer k-points, on the structure relaxed from parallel spins. With the full k-points, and relaxed only where that promised a gain, this state lies 13.0 meV per Pu below parallel spins. Relaxing this order promised next to no gain, so its structure is the one to which the parallel start relaxed. The list leaves out further states, from −4.6 up."]}}